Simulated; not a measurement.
{"formula": "KLu5S8", "space_group": "C2/m", "property": "relaxed structure and formation energy", "method": {"name": "r²SCAN+rVV10", "program": "dft"}, "notes": ["A learned potential took the relaxation's first steps, and DFT finished it. No distortion of lower symmetry was looked for, except any that an order of spins or orbitals brings, so the crystal may be unstable against one.", "The hull is built from a list of measured and predicted phases of these elements, in the same method. Most of those were relaxed by a learned potential and then loosely by DFT, which in a few left the potential's cell as it was.", "A label such as Lu1 counts that element's sites, in the structure's order.", "The formation energy is relative to bcc K, hcp Lu (ferromagnetic in r²SCAN+rVV10, unlike the real metal; the moments lower that metal by about 25 meV per Lu atom) and orthorhombic S₈.", "Our list of phases has no other structure of this formula, so none was compared.", "The gap in r²SCAN+rVV10 is typically 20 to 30% too narrow, by our tests."], "values": {"formation_energy_eV_per_atom": -2.257, "energy_above_hull_meV_per_atom": 27, "cohesive_energy_eV_per_atom": 5.72, "band_gap_eV": 2.34, "gap_is_direct": false, "least_direct_gap_eV": 2.49, "density_g_per_cm3": 5.63, "volume_Å3_per_atom": 24.65, "magnetic_order": "none", "dimensions_of_bonding": 3, "is_polar": false, "nearest_neighbours_Å": {"Lu–S": 2.6, "K–S": 3.45}, "neighbours": {"K": "10 S (4 at 3.45, 4 at 3.87 and 2 at 3.98 Å) and 2 K at 3.87 Å", "Lu1 and Lu3": "6 S at 2.60 to 2.80 Å [LuS₆ octahedron, angles 81 to 96°]", "Lu2": "6 S at 2.60 to 2.82 Å [LuS₆ octahedron, angles 80 to 106°]", "S1": "4 Lu (2 at 2.64, 1 at 2.66 and 1 at 2.68 Å) and 1 K at 3.98 Å", "S2": "5 Lu (1 at 2.64, 2 at 2.80 and 2 at 2.82 Å)", "S3": "3 Lu (2 at 2.60 and 1 at 2.63 Å) and 2 K at 3.87 Å", "S4": "3 Lu (2 at 2.60 and 1 at 2.70 Å) and 2 K at 3.45 Å"}, "shortest_distances_of_other_pairs_Å": {"Lu–Lu": 3.57}, "lowest_mixture_of_other_formulas": [{"formula": "Lu2S3", "space_group": "Fddd", "share_of_atoms": 0.714, "formation_energy_eV_per_atom": -2.335, "structure_is_by_analogy": true}, {"formula": "KLuS2", "space_group": "R-3m", "share_of_atoms": 0.286, "formation_energy_eV_per_atom": -2.156, "structure_is_from": "the Materials Project"}], "energy_above_that_mixture_meV_per_atom": 27}, "structure": {"cell": {"a": 19.806, "b": 3.868, "c": 9.307, "beta": 104.48}, "sites": [["K", "2a", 0, 0, 0], ["Lu", "2d", 0, 0.5, 0.5], ["Lu", "4i", 0.1548, 0, 0.445], ["Lu", "4i", 0.2021, 0, 0.8412], ["S", "4i", 0.0785, 0, 0.646], ["S", "4i", 0.2714, 0, 0.3553], ["S", "4i", 0.3313, 0, 0.0034], ["S", "4i", 0.421, 0, 0.6976]], "relaxed_in": "r²SCAN+rVV10", "before_relaxation": {"source": "a calculated one from the Open Quantum Materials Database", "space_group": "C2/m", "cell": {"a": 19.962, "b": 3.893, "c": 9.463, "beta": 105.09}, "sites": [["K", "2a", 0, 0, 0], ["Lu", "2d", 0, 0.5, 0.5], ["Lu", "4i", 0.1546, 0, 0.445], ["Lu", "4i", 0.2039, 0, 0.8387], ["S", "4i", 0.0794, 0, 0.6429], ["S", "4i", 0.2705, 0, 0.3563], ["S", "4i", 0.3311, 0, 0.0105], ["S", "4i", 0.4216, 0, 0.6956]]}}, "notes_on_the_results": {"notes": ["Through its 6 S, Lu1 shares edges with 6 Lu, and corners with 4 Lu (Lu–S–Lu 133°). Through its 6 S, Lu2 shares a face with 1 Lu, edges with 6 Lu, and corners with 4 Lu (Lu–S–Lu 122 to 139°). Through its 6 S, Lu3 shares a face with 1 Lu, edges with 4 Lu, and corners with 6 Lu (Lu–S–Lu 122 to 139°). That count leaves out K.", "The relaxed crystal is itself among the listed phases, one from OQMD.", "No moments survive from a start with parallel spins.", "The band gap is indirect, from Γ to the zone-boundary point k = (1, 0, 0). The least direct gap lies at the zone-boundary point k = (1, 0, 0). Here k is in the reciprocal axes of the conventional cell."], "on_the_method": {"known_error": "On compounds with a large volume per atom in our tests, it missed measured formation enthalpies by 0.06 eV per atom and volumes by 1.7% on average. Its competing phases and elements may have used any of our builds. Put on one zero, their energies agreed within 0.13 meV per atom in nine of ten, but about one magnetic run in fifty ended in another state."}}, "run_times": {"relaxation_and_ground_state": ["The learned potential PET-MAD, first guess at the structure, which DFT may not use (14 atoms): 11 s on 4 vCPUs (AMD EPYC).", "r²SCAN+rVV10 single point (14 atoms, 24 k-points, spin-polarised): 21 s on 4 vCPUs (AMD EPYC).", "r²SCAN+rVV10 single point (14 atoms, 120 k-points): 11 s on 16 vCPUs (AMD EPYC).", "r²SCAN+rVV10 relaxation (14 atoms, 24 k-points, 5 steps): 8 s on 16 vCPUs (AMD EPYC).", "r²SCAN+rVV10 single point with band energies (14 atoms, 36 k-points, bands at 60 k-points): 14 s on 16 vCPUs (AMD EPYC).", "r²SCAN+rVV10 single point with band energies (14 atoms, 36 k-points, bands at 15 k-points): 14 s on 4 vCPUs (AMD EPYC).", "Together these used 12 vCPU-minutes."]}}